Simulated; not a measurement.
{"formula": "C8H8EuNO9", "space_group": "P-1", "property": "Bader charges", "method": {"name": "r²SCAN+rVV10, with Bader's analysis of the density", "program": "our DFT code", "known_error": "In our tests on over 100 crystals, our DFT code's and VASP's mean charges of an element differed by 0.01 e in the median, and by about 0.3 e at most, in perchlorates, where our DFT code's match a calculation with all the electrons."}, "notes": ["Sites are numbered by element in the order of the structure's list, and are given only where an element's atoms differ by 0.05 e or more.", "A Bader charge is not an oxidation state: in a salt it's usually smaller, and in an alloy it also counts how the atoms share the space.", "Our own script averages the atoms' charges, and gives any maximum of the density on a bond between two like atoms of a non-metal or metalloid to those atoms.", "The remaining notes are on the crystal's structure and ground state.", "r²SCAN puts Eu's filled 4f levels too high, which narrows the gap of a compound of divalent Eu or closes it, and its volume can be 5% too small. It also binds trivalent Eu too weakly, by about 0.6 eV for each Eu atom beyond its usual error, in our test against measurement.", "Beside the open 4f shell of trivalent Ce, Eu or Yb, the gap in r²SCAN+rVV10 usually opens at the 4f levels, and was 4 to 8 times too narrow in our tests on five oxides.", "r²SCAN+rVV10 can choose the wrong magnetic order, or give one to a crystal that really has none."], "caution": "The crystal's structure or ground state is in some doubt; see the notes after the results.", "values": {"mean_charges_e": {"N": -0.74, "H": 0.39, "Eu": 2.24, "C": 0.76, "O": -1.19}, "charges_of_unlike_sites_e": {"H1": 0.18, "H2": 0.17, "H3": 0.64, "H4": 0.62, "H5": 0.12, "H6": 0.16, "H7": 0.63, "H8": 0.59, "C1": 0.44, "C2": 1.75, "C3": 1.79, "C4": 0.01, "C5": 0.41, "C6": -0.03, "C7": 0.01, "C8": 1.73, "O1": -0.69, "O2": -1.29, "O3": -1.26, "O4": -1.26, "O5": -1.26, "O6": -1.27, "O7": -1.23, "O8": -1.22, "O9": -1.26}, "mean_basin_volumes_Å3": {"N": 9.0, "H": 3.9, "Eu": 14.3, "C": 8.2, "O": 15.5}}, "structure": {"cell": {"a": 6.883, "b": 8.057, "c": 10.181, "alpha": 77.93, "beta": 73.65, "gamma": 92.36}, "sites": [["N", "2i", 0.1096, 0.2322, 0.0442], ["H", "2i", 0.015, 0.4275, 0.9156], ["H", "2i", 0.2087, 0.0327, 0.1624], ["H", "2i", 0.2424, 0.6878, 0.4368], ["H", "2i", 0.2994, 0.6876, 0.7095], ["H", "2i", 0.3241, 0.0484, 0.7198], ["H", "2i", 0.3521, 0.902, 0.9557], ["H", "2i", 0.4136, 0.6447, 0.5668], ["H", "2i", 0.4269, 0.6947, 0.3053], ["Eu", "2i", 0.2293, 0.3599, 0.3179], ["C", "2i", 0.0899, 0.312, 0.9187], ["C", "2i", 0.0961, 0.9577, 0.4704], ["C", "2i", 0.1393, 0.337, 0.6633], ["C", "2i", 0.1651, 0.2468, 0.8011], ["C", "2i", 0.2006, 0.086, 0.0576], ["C", "2i", 0.2629, 0.0988, 0.8121], ["C", "2i", 0.279, 0.0184, 0.9426], ["C", "2i", 0.4657, 0.5902, 0.0015], ["O", "2i", 0.0406, 0.298, 0.1543], ["O", "2i", 0.0352, 0.4611, 0.6607], ["O", "2i", 0.0965, 0.8045, 0.5312], ["O", "2i", 0.2259, 0.2789, 0.5591], ["O", "2i", 0.234, 0.0446, 0.3682], ["O", "2i", 0.3612, 0.6122, 0.1179], ["O", "2i", 0.347, 0.6191, 0.3925], ["O", "2i", 0.4243, 0.6498, 0.6591], ["O", "2i", 0.4782, 0.3004, 0.1128]], "relaxed_in": "r²SCAN+rVV10", "starting_structure": "a measured one from the Crystallography Open Database"}, "ground_state": {"method": "r²SCAN+rVV10", "program": "our DFT code", "energy_above_hull_meV_per_atom": 198, "magnetic_order": "ferromagnetic", "kind_of_order_is_decided_in_this_method": false}, "notes_on_the_results": {"notes": ["The remaining notes are on the crystal's structure and ground state.", "The crystal's relaxation moved far from the starting structure.", "Its Eu has a moment of about 6 μB, which marks it as trivalent, or nearly so. The real trivalent ion has no moment in its ground state, since its orbital moment, which is left out here, cancels its spin. r²SCAN+rVV10 also puts its one empty majority-spin 4f level at or just above the Fermi level, which closes any real gap or makes it far too narrow.", "The magnetic order is undecided, since the lowest states are too close to rank with confidence.", "The gap depends on the order: in r²SCAN+rVV10 and on the same k-points, another state, with opposed spins and no net moment, has a gap that is 0.07 eV wider."]}, "run_times": {"this_property": ["Our DFT code, r²SCAN+rVV10 single point with Bader charges (54 atoms, 84 k-points, spin-polarised): 4.3 min on 16 vCPUs (AMD EPYC)."]}}